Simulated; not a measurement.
{"formula": "PrMn2O5", "space_group": "Pbam", "property": "electric field gradients and quadrupole couplings", "method": {"name": "r²SCAN+U (U = 1.7 eV on Mn)", "program": "our DFT code", "known_error": "In our tests on 74 crystals, none a known magnet or with a U, 83 quadrupole couplings lay typically 10% from the measured ones, but small ones can be far off, and in four salts with nearly degenerate d orbitals Fe's Mössbauer splittings were mostly 1.6 to 3 times too large."}, "notes": ["The gradients are for atoms at rest. Vzz is the tensor's principal value of largest size. A coupling is the size of eQVzz/h, for the isotope's tabulated quadrupole moment Q (Stone, IAEA, INDC(NDS)-0833, 2021). A site's number counts its element's sites in the structure's order.", "Any hyperfine field from the 4f moments of Pr is left out.", "The remaining notes are on the crystal's structure and ground state.", "Pr is calculated as trivalent, with its 4f electrons held in the core, so their moment and levels are left out. Its PAW file is pslibrary's, regenerated with an added f projector that was set by agreement with VASP.", "Pr's filled 4f level can really lie above the anions' bands, and narrow the gap greatly.", "In our tests on oxides, the gap in r²SCAN with a U missed measured ones by 0.5 eV on average, and was about as often too wide as too narrow.", "r²SCAN+U can choose the wrong magnetic order, or give one to a crystal that really has none."], "caution": "Some of these results are doubtful; see the notes after them.", "values": {"sites": {"Pr": {"Vzz_1e21_V_per_m2": null}, "Mn1": {"Vzz_1e21_V_per_m2": -1.21, "asymmetry": 0.72, "Vzz_axis": "along c", "isotope": "55Mn", "quadrupole_coupling_size_MHz": 9.63, "highest_NQR_line_MHz": 2.67}, "Mn2": {"Vzz_1e21_V_per_m2": 0.71, "asymmetry": 0.92, "isotope": "55Mn", "quadrupole_coupling_size_MHz": 5.65, "highest_NQR_line_MHz": 1.51}, "O1": {"Vzz_1e21_V_per_m2": -3.56, "asymmetry": 0.38, "isotope": "17O", "quadrupole_coupling_size_MHz": 2.2, "highest_NQR_line_MHz": 0.643}, "O2": {"Vzz_1e21_V_per_m2": -5.64, "asymmetry": 0.82, "isotope": "17O", "quadrupole_coupling_size_MHz": 3.49, "highest_NQR_line_MHz": 0.951}, "O3": {"Vzz_1e21_V_per_m2": -10.7, "asymmetry": 0.05, "isotope": "17O", "quadrupole_coupling_size_MHz": 6.63, "highest_NQR_line_MHz": 1.99}, "O4": {"Vzz_1e21_V_per_m2": 6.55, "asymmetry": 0.48, "isotope": "17O", "quadrupole_coupling_size_MHz": 4.05, "highest_NQR_line_MHz": 1.17}}}, "structure": {"cell": {"a": 7.588, "b": 8.686, "c": 5.739}, "sites": [["Pr", "4g", 0.1427, 0.3273, 0], ["Mn", "4e", 0, 0, 0.2584], ["Mn", "4h", 0.0889, 0.6489, 0.5], ["O", "4f", 0, 0.5, 0.2796], ["O", "4g", 0.1549, 0.0505, 0], ["O", "4h", 0.1513, 0.0617, 0.5], ["O", "8i", 0.0961, 0.7944, 0.251]], "relaxed_in": "r²SCAN+U (U = 1.7 eV on Mn)", "starting_structure": "a measured one from the Crystallography Open Database"}, "ground_state": {"method": "r²SCAN+U", "program": "our DFT code", "energy_above_hull_meV_per_atom": 0, "magnetic_order_without_4f_moments": "antiferromagnetic"}, "notes_on_the_results": {"notes": ["In 10²¹ V/m², Vzz comes out as +11.7 (asymmetry 0.53) at Pr. That isn't given as a value, since the 4f electrons are frozen as a round shell, which leaves out their own gradient.", "By Löwdin's projections, Mn1's d orbitals hold 4.97 electrons, and dxy + dx²−y² − (dxz + dyz)/2 − dz² is +0.02, with z along the axis of Vzz; Mn2's d orbitals hold 5.03 electrons, and dxy + dx²−y² − (dxz + dyz)/2 − dz² is −0.35, with z along the axis of Vzz. These counts move charge from anions to cations, so they compare only between sites with like neighbours, and to about 0.03 electron. A positive imbalance makes Vzz more positive, but uneven p orbitals, which aren't counted, often outweigh it.", "The gradients are those of the magnetic state, whose order, uneven filling of the orbitals or slight distortion can give a site a gradient or an asymmetry that the structure's symmetry forbids. Where it makes a site's atoms differ, the largest is given. Vzz runs from −0.58 to +0.71 at Mn2 and from −10.7 to −9.9 at O3. An NQR line leaves out the hyperfine field of that order, which would split it.", "Where the asymmetry is near 1, Vzz's sign and axis say little.", "The remaining notes are on the crystal's structure and ground state.", "The electrons with a U may settle in several states, and this is the lowest that a search found in this cell."]}, "run_times": {"this_property": ["Our DFT code, r²SCAN+U single point with electric field gradients (64 atoms, 60 k-points, spin-polarised): 2.6 min on 16 vCPUs (AMD EPYC).", "Our DFT code, r²SCAN+U single point (64 atoms, 60 k-points, spin-polarised): 3.7 min on 16 vCPUs (AMD EPYC).", "Together these used 1.7 vCPU-hours."]}}